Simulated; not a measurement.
{"formula": "KSr2TiCl8", "space_group": "P2/m", "property": "relaxed structure and formation energy", "method": {"name": "r²SCAN+U+rVV10 (U = 1.4 eV on Ti)", "program": "dft", "known_error": "On oxides and halides with a U in our tests, it missed measured formation enthalpies by 0.03 eV per atom and volumes by 2% on average. Its competing phases and elements may have used any of our builds. Put on one zero, their energies agreed within 0.13 meV per atom in nine of ten, but about one magnetic run in fifty ended in another state."}, "notes": ["The hull is built from a list of measured and predicted phases of these elements, in the same method. Most of those were relaxed by a learned potential and then loosely by DFT, which in a few left the potential's cell as it was.", "The energies of the metals with a U, and of O₂, F₂ and Cl₂, each have a shift that is fitted to measured formation enthalpies.", "A label such as Cl1 counts that element's sites, in the structure's order.", "The formation energy is relative to bcc K, fcc Sr (ferromagnetic in r²SCAN+rVV10, unlike the real metal; the moments lower that metal by about 8 meV per Sr atom), Ti's fitted energy and Cl₂'s fitted energy.", "Our list of phases has no other structure of this formula, so none was compared.", "In our tests on five chlorides and bromides, the gap in r²SCAN with a U was up to 1.5 eV too narrow.", "r²SCAN+U+rVV10 can choose the wrong magnetic order, or give one to a crystal that really has none.", "A U can give moments to a compound with one d electron that really has none, as it does the metal SrVO₃, and VO₂, whose ions really pair."], "caution": "Some of these results are doubtful; see the notes after them.", "structure": {"cell": {"a": 6.259, "b": 8.712, "c": 6.471, "beta": 89.8}, "sites": [["K", "1a", 0, 0, 0], ["Sr", "2l", 0.5, 0.2554, 0.5], ["Ti", "1b", 0, 0.5, 0], ["Cl", "2m", 0.2554, 0, 0.624], ["Cl", "2n", 0.2293, 0.5, 0.6804], ["Cl", "4o", 0.2282, 0.3017, 0.1423]], "relaxed_in": "r²SCAN+U+rVV10 (U = 1.4 eV on Ti)", "before_relaxation": {"source": "a calculated one from the Alexandria database", "space_group": "P2/m", "cell": {"a": 6.377, "b": 8.865, "c": 6.601, "beta": 90.16}, "sites": [["K", "1a", 0, 0, 0], ["Sr", "2l", 0.5, 0.2559, 0.5], ["Ti", "1b", 0, 0.5, 0], ["Cl", "2m", 0.271, 0, 0.637], ["Cl", "2n", 0.2425, 0.5, 0.6983], ["Cl", "4o", 0.2137, 0.3045, 0.1555]]}}, "values": {"formation_energy_eV_per_atom": -2.366, "energy_above_hull_meV_per_atom": 83, "band_gap_eV": 1.75, "gap_is_direct": false, "least_direct_gap_eV": 1.76, "density_g_per_cm3": 2.57, "volume_Å3_per_atom": 29.4, "magnetic_order": "ferromagnetic", "kind_of_order_is_decided_in_this_method": false, "net_moment_μB_per_formula_unit": 1.0, "dimensions_of_bonding": 3, "is_polar": false, "nearest_neighbours_Å": {"Ti–Cl": 2.42, "Sr–Cl": 2.82, "K–Cl": 2.91}, "neighbours": {"K": "6 Cl (2 at 2.91 and 4 at 3.13 Å)", "Sr": "6 Cl (2 at 2.82, 2 at 2.91 and 2 at 2.96 Å) [SrCl₆ octahedron, angles 76 to 102°]", "Ti": "6 Cl (4 at 2.42 and 2 at 2.51 Å) [TiCl₆ octahedron]", "Cl1": "2 Sr at 2.82 Å and 1 K at 2.91 Å", "Cl2": "1 Ti at 2.51 Å and 2 Sr at 2.96 Å", "Cl3": "1 Ti at 2.42 Å, 1 Sr at 2.91 Å and 1 K at 3.13 Å"}, "lowest_mixture_of_other_formulas": [{"formula": "SrCl2", "space_group": "Pnma", "share_of_atoms": 0.5, "formation_energy_eV_per_atom": -2.857, "structure_is_by_analogy": true}, {"formula": "K3TiCl6", "space_group": "P2_1/c", "share_of_atoms": 0.278, "formation_energy_eV_per_atom": -2.157, "structure_is_from": "the Materials Project"}, {"formula": "TiCl3", "space_group": "C2/m", "share_of_atoms": 0.222, "formation_energy_eV_per_atom": -1.898, "structure_is_from": "the Materials Project"}], "energy_above_that_mixture_meV_per_atom": 83}, "notes_on_the_results": {"notes": ["DFT reaches this structure both by itself and after a learned potential has taken the relaxation's first steps. No distortion of lower symmetry was looked for, except any that an order of spins or orbitals brings, so the crystal may be unstable against one.", "Another state ties with parallel spins, which are shown by convention.", "The lowest orders that were compared lie within 1 meV per magnetic atom of each other, so in this method the crystal would order only below about 10 K, if at all, unless other pairs of spins couple more strongly.", "Through its 6 Cl, Sr shares edges with 2 Sr, and corners with 4 Ti. Through its 6 Cl, Ti shares corners with 8 Sr. That count leaves out K.", "The SrCl₂ in the mixture lies 9 meV per atom below a measured form, which is in space group Fm-3m (COD 1541509).", "The magnetic order is undecided, since the lowest states are too close to rank with confidence.", "The gap depends on the order: in r²SCAN+U+rVV10 and on the same k-points, another state, with opposed spins and no net moment, has a gap that is 0.15 eV wider.", "Occupations of the d shells' natural orbitals, out of 1 for each spin, with U = 1.4 eV on Ti: Ti, majority 0.99, 0.27, 0.22, 0.11, 0.10 and minority 0.23, 0.20, 0.09, 0.08, 0.06.", "The electrons with a U may settle in several states, and this is the lowest that a search found in this cell.", "The band gap is indirect, from the zone-boundary point k = (0, 0.5, 0) to Γ. Both edges of the gap belong to the majority spin. The least direct gap within one spin lies at the zone-boundary point k = (0, 0.5, 0). Here k is in the reciprocal axes of the conventional cell."]}, "run_times": {"relaxation_and_ground_state": ["The learned potential PET-MAD, first guess at the structure, which DFT may not use (12 atoms): 14 s on 4 vCPUs (AMD EPYC).", "r²SCAN+U+rVV10 single point, 11 runs (12 atoms): from 11 s (36 k-points, light settings) to 23 s (24 k-points, spin-polarised) on 4 vCPUs (Intel Xeon), summing to 3.1 min.", "r²SCAN+U+rVV10 single point, 10 runs (spin-polarised): from 4 s (24 atoms, 18 k-points, light settings) to 22 s (24 atoms, 60 k-points) on 16 vCPUs, summing to 2.1 min.", "r²SCAN+U+rVV10 search for the lowest filling of the orbitals, 3 runs (12 atoms, 8 k-points, spin-polarised, light settings): 29 s to 6.9 min each on 4 vCPUs (Intel Xeon), summing to 12 min.", "r²SCAN+U+rVV10 relaxation, 2 runs (12 atoms, spin-polarised, 5 steps): 13 s (36 k-points) and 20 s (3×3×3 k-mesh) on 16 vCPUs (Intel Xeon).", "r²SCAN+U+rVV10 single point with band energies, 2 runs (12 atoms, 120 k-points, spin-polarised): 16 s (bands at 19 k-points) and 34 s (bands at 89 k-points) on 16 vCPUs (Intel Xeon).", "Together these used 1.9 vCPU-hours."]}}